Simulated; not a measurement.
{"formula": "NbC", "space_group": "Fm-3m", "property": "relaxed structure and ground state", "method": {"name": "AM05", "program": "VASP 6.6.1", "in_general": "The crystal is relaxed with density functional theory in VASP, a plane-wave PAW code, using AM05, a GGA functional, with spin. DFT starts from a learned potential's guess (PET-MAD or PET-OMat) where that lies near the starting structure, and from the starting structure too where the guess goes far. A few collinear magnetic orders are tried wherever a moment survives, and the relaxation keeps the starting symmetry unless such an order lowers it. All this is at 0 K, for perfectly ordered crystals, without zero-point energy, spin–orbit coupling, a Hubbard U or long-range dispersion forces. VASP gives the energies, forces and stresses, and our own optimiser moves the atoms and the cell, with the stress corrected for the finite cutoff."}, "structure": {"cell": {"a": 4.443}, "sites": [["Nb", "4a", 0, 0, 0], ["C", "4b", 0.5, 0.5, 0.5]], "relaxed_in": "AM05", "starting_structure": "a measured one from the Crystallography Open Database", "before_relaxation": {"space_group": "Fm-3m", "cell": {"a": 4.469}, "sites": [["Nb", "4a", 0, 0, 0], ["C", "4b", 0.5, 0.5, 0.5]]}}, "values": {"volume_Å3_per_atom": 10.96, "density_g_per_cm3": 7.95, "band_gap_eV": 0.0, "magnetic_order": "none"}, "measured": ["Measured at an unlisted temperature: a = 4.469 Å (Wyckoff, Crystal Structures, volume 1, 1963; COD 9008682). The relaxed volume is 1.7% smaller."], "notes_on_the_results": {"notes": ["Relaxed NbC: space group Fm-3m, 2 atoms in the primitive cell, 10.96 Å³ per atom, 7.95 g/cm³", "Neighbours: Nb has 6 C at 2.22 Å and 12 Nb at 3.14 Å [NbC₆ octahedron]. C has 6 Nb at 2.22 Å.", "Elemental C couldn't be calculated in AM05, so there is no formation energy.", "Magnetism: no moments. No lower state came from starting with parallel spins.", "Band gap (AM05): none, so it is a metal. The density of states at the Fermi level, averaged over about 0.1 eV, is 0.36 per eV per atom."]}, "run_times": {"this_calculation": ["VASP, AM05 single point, 3 runs (2 atoms, light settings): from 10 s (12×12×12 k-mesh, spin-polarised) to 11 s (6×6×6 k-mesh, spin-polarised) on 16 vCPUs, summing to 31 s.", "The learned potential PET-OMat, finite-difference Hessian to precondition DFT's relaxation, 2 runs (2 atoms): 6 to 9 s each on 4 vCPUs (AMD EPYC).", "VASP, AM05 relaxation, 2 runs (2 atoms): 29 s (2,000 k-points, 4 steps) and 29 s (17×17×17 k-mesh, 3 steps) on 16 vCPUs (AMD EPYC).", "VASP, AM05 single point with band energies (2 atoms, 2,000 k-points, bands at 177 k-points): 17 s on 16 vCPUs (AMD EPYC).", "Together these used 29 vCPU-minutes."]}}